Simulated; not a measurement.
{"formula": "Ti5Ge4", "space_group": "Pnma", "property": "electric field gradients and quadrupole couplings", "method": {"name": "r²SCAN", "program": "dft", "known_error": "In our tests on 74 crystals, 83 quadrupole couplings of various elements lay typically 10% from the measured ones, and within 25% four times in five, though small ones can be far off."}, "notes": ["The gradients are for atoms at rest. Vzz is the tensor's principal value of largest size. A coupling is the size of eQVzz/h, for the isotope's tabulated quadrupole moment Q (Stone, IAEA, INDC(NDS)-0833, 2021). A site's number counts its element's sites in the structure's order."], "caution": "Some of these results are doubtful; see the notes after them.", "values": {"sites": {"Ti1": {"Vzz_1e21_V_per_m2": 1.61, "asymmetry": 0.87, "Vzz_axis": "along b (towards a neighbouring Ge)", "isotope": "49Ti", "quadrupole_coupling_size_MHz": 9.61, "highest_NQR_line_MHz": 1.89}, "Ti2": {"Vzz_1e21_V_per_m2": 1.9, "asymmetry": 0.35, "Vzz_axis": "at 87° to its shortest bond (to Ge)", "isotope": "49Ti", "quadrupole_coupling_size_MHz": 11.3, "highest_NQR_line_MHz": 2.39}, "Ti3": {"Vzz_1e21_V_per_m2": -2.03, "asymmetry": 0.85, "Vzz_axis": "at 71° to its shortest bond (to Ge)", "isotope": "49Ti", "quadrupole_coupling_size_MHz": 12.1, "highest_NQR_line_MHz": 2.4}, "Ge1": {"Vzz_1e21_V_per_m2": 6.22, "asymmetry": 0.14, "isotope": "73Ge", "quadrupole_coupling_size_MHz": 29.5, "highest_NQR_line_MHz": 4.91}, "Ge2": {"Vzz_1e21_V_per_m2": 8.99, "asymmetry": 0.7, "isotope": "73Ge", "quadrupole_coupling_size_MHz": 42.6, "highest_NQR_line_MHz": 6.81}, "Ge3": {"Vzz_1e21_V_per_m2": -8.31, "asymmetry": 0.68, "isotope": "73Ge", "quadrupole_coupling_size_MHz": 39.4, "highest_NQR_line_MHz": 6.31}}}, "structure": {"cell": {"a": 6.651, "b": 12.793, "c": 6.757}, "sites": [["Ti", "4c", 0.1746, 0.25, 0.0033], ["Ti", "8d", 0.0142, 0.094, 0.6783], ["Ti", "8d", 0.1484, 0.6256, 0.8338], ["Ge", "4c", 0.0476, 0.25, 0.3887], ["Ge", "4c", 0.3182, 0.25, 0.6511], ["Ge", "8d", 0.1936, 0.0396, 0.037]], "relaxed_in": "r²SCAN", "starting_structure": "a calculated one from the Materials Project"}, "ground_state": {"method": "r²SCAN", "program": "dft", "energy_above_hull_meV_per_atom": 0, "magnetic_order": "none"}, "notes_on_the_results": {"notes": ["At Ge1, Ge2 and Ge3, a coarser mesh of k-points may change the gradient by up to a quarter, or by 0.04 × 10²¹ V/m² where it is small.", "Where the asymmetry is near 1, Vzz's sign and axis say little."]}, "run_times": {"this_property": ["r²SCAN single point with electric field gradients, 2 runs (36 atoms): 30 s (100 k-points) and 35 s (180 k-points) on 16 vCPUs (AMD EPYC)."]}}